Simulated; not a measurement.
{"formula": "ZrPd3Au2", "space_group": "Cmmm", "property": "relaxed structure and formation energy", "method": {"name": "r²SCAN", "program": "dft", "known_error": "On alloys and other crystals with few anions or none in our tests, it missed measured formation enthalpies by 0.05 eV per atom and volumes by 1.5% on average. Its competing phases and elements may have used one too. Put on one zero, their energies agreed within 0.13 meV per atom in nine of ten, but about one magnetic run in fifty ended in another state."}, "notes": ["A learned potential took the relaxation's first steps, and DFT finished it. No distortion of lower symmetry was looked for, except any that an order of spins or orbitals brings, so the crystal may be unstable against one.", "The values with spin–orbit coupling rest on a further run, with no atom moved. All the others leave it out.", "The hull is built from a list of measured and predicted phases of these elements, in the same method. Most of those were relaxed by a learned potential and then loosely by DFT, which in a few left the potential's cell as it was.", "In our tests the cohesive energies of 22 transition metals missed by 0.4 eV per atom on average, and a compound carries its elements' errors in proportion.", "The states at the Fermi level are averaged over about 0.1 eV.", "A label such as Pd1 counts that element's sites, in the structure's order.", "Our list of phases has no other structure of this formula, so none was compared."], "values": {"formation_energy_eV_per_atom": -0.585, "energy_above_hull_meV_per_atom": 0, "cohesive_energy_eV_per_atom": 4.72, "band_gap_eV": 0.0, "states_at_fermi_level_per_eV_per_atom": 0.32, "unenhanced_sommerfeld_coefficient_mJ_per_K2_per_mol_of_atoms": 0.75, "density_g_per_cm3": 13.46, "volume_Å3_per_atom": 16.55, "magnetic_order": "none", "formation_energy_with_spin_orbit_eV_per_atom": -0.593, "band_gap_with_spin_orbit_eV": 0.0, "states_at_fermi_level_with_spin_orbit_per_eV_per_atom": 0.33, "dimensions_of_bonding": 3, "is_polar": false, "nearest_neighbours_Å": {"Zr–Pd": 2.82, "Pd–Au": 2.83}, "neighbours": {"Zr": "8 Pd (4 at 2.82 and 4 at 2.83 Å) and 4 Au at 2.88 Å [cuboctahedron]", "Pd1": "4 Au at 2.83 Å, 4 Zr at 2.83 Å and 4 Pd at 2.87 Å [cuboctahedron]", "Pd2": "2 Zr at 2.82 Å, 6 Au (4 at 2.83 and 2 at 2.90 Å) and 4 Pd (2 at 2.87 and 2 at 2.96 Å) [cuboctahedron]", "Au": "8 Pd (6 at 2.83 and 2 at 2.90 Å), 2 Zr at 2.88 Å and 2 Au at 2.95 Å [cuboctahedron]"}, "shortest_distances_of_other_pairs_Å": {"Zr–Zr": 3.93}, "lowest_mixture_of_other_formulas": [{"formula": "ZrPd3Au4", "space_group": "Immm", "share_of_atoms": 0.667, "formation_energy_eV_per_atom": -0.449, "structure_is_from": "OQMD"}, {"formula": "ZrPd3", "space_group": "P6_3/mmc", "share_of_atoms": 0.333, "formation_energy_eV_per_atom": -0.847, "structure_is_from": "the Materials Project"}], "energy_above_that_mixture_meV_per_atom": -4}, "structure": {"cell": {"a": 4.078, "b": 12.4, "c": 3.926}, "sites": [["Zr", "2a", 0, 0, 0], ["Pd", "2c", 0.5, 0, 0.5], ["Pd", "4j", 0, 0.1633, 0.5], ["Au", "4i", 0, 0.3359, 0]], "relaxed_in": "r²SCAN", "before_relaxation": {"source": "a guess, made by putting other elements into another crystal's structure, and relaxing or resizing it with learned potentials", "space_group": "Cmmm", "cell": {"a": 4.112, "b": 12.287, "c": 3.963}, "sites": [["Zr", "2a", 0, 0, 0], ["Pd", "2c", 0.5, 0, 0.5], ["Pd", "4j", 0, 0.1626, 0.5], ["Au", "4i", 0, 0.3362, 0]]}}, "notes_on_the_results": {"notes": ["The formation energy is relative to ω-Zr (lower in r²SCAN than its usual form), fcc Pd (ferromagnetic in r²SCAN, unlike the real metal; the moments lower it by about 10 meV per atom) and fcc Au.", "The relaxed crystal is itself among the listed phases, one built by analogy with a form of Pd₃Au₂Zn.", "No lower state came from starting with parallel or opposed spins."]}, "run_times": {"relaxation_and_ground_state": ["The learned potential PET-MAD, first guess at the structure, which DFT may not use (6 atoms): 9 s on 4 vCPUs (AMD EPYC).", "r²SCAN single point, 10 runs: from 8 s (6 atoms, 324 k-points, light settings) to 24 s (12 atoms, 168 k-points, spin-polarised, light settings) on 4 vCPUs (AMD EPYC), summing to 2.5 min.", "r²SCAN single point, 2 runs (12 atoms, spin-polarised, light settings): 12 s (192 k-points) and 13 s (168 k-points) on 16 vCPUs (AMD EPYC).", "r²SCAN relaxation (6 atoms, 378 k-points, 5 steps): 22 s on 4 vCPUs (AMD EPYC).", "r²SCAN single point with band energies (6 atoms, 480 k-points, bands at 352 k-points): 7 s on 16 vCPUs (AMD EPYC).", "r²SCAN single point with density of states (6 atoms, 192 k-points, 1,536-point k-mesh for the density of states): 20 s on 4 vCPUs (AMD EPYC).", "r²SCAN+SOC single point with density of states (6 atoms, 192 k-points, 1,536-point k-mesh for the density of states): 23 s on 16 vCPUs (AMD EPYC).", "Together these used 28 vCPU-minutes."]}}